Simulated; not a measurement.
{"formula": "Rb3Ca2SnCl9", "space_group": "P-3m1", "property": "refractive index and optical absorption", "method": {"name": "r²SCAN+rVV10 by independent particles, moved to HSE06's gap, without excitons, local fields, phonons or spin–orbit coupling", "program": "dft", "known_error": "In our tests on 54 crystals with direct gaps over 1.2 eV, it missed the refractive index measured below the gap by 3% on average, while Abbe numbers were about a quarter too high, and absorption near the edge was often only half the measured."}, "notes": ["The onsets rest on HSE06's gap, which is too narrow in such halides, and leave out excitons, which lower a real edge and so take back part of that error. In our tests on five, that gap lay from 1.5 eV under the measured edge of absorption to 0.3 above it.", "The remaining notes are on the crystal's structure and ground state.", "The gap of a halide in r²SCAN+rVV10 is typically 25 to 35% too narrow, by our tests.", "With spin–orbit coupling a gap in r²SCAN+rVV10 is usually too narrow, so it needn't be nearer the real one than the gap without."], "caution": "Some of these results are doubtful; see the notes after them.", "values": {"refractive_index_at_long_wavelengths": 1.71, "electronic_permittivity": 2.93, "refractive_index_at_589_nm": 1.75, "birefringence_at_long_wavelengths": 0.001, "birefringence_at_589_nm": 0.001, "abbe_number": 27, "onset_of_direct_absorption_at_1_per_μm_eV": 4.84, "onset_above_band_gap_eV": 0.21, "onset_of_direct_absorption_at_10_per_μm_eV": 4.91, "direct_absorption_at_589_nm_per_μm": 0, "efficiency_of_an_ideal_solar_cell_0.5_μm_thick_by_direct_absorption_percent": 0.0}, "structure": {"cell": {"a": 7.632, "c": 9.359}, "sites": [["Rb", "1a", 0, 0, 0], ["Rb", "2d", "1/3", "2/3", 0.3364], ["Ca", "2d", "1/3", "2/3", 0.8397], ["Sn", "1b", 0, 0, 0.5], ["Cl", "3e", 0.5, 0, 0], ["Cl", "6i", 0.17, 0.83, 0.6717]], "relaxed_in": "r²SCAN+rVV10", "starting_structure": "a calculated one from the Alexandria database"}, "ground_state": {"method": "r²SCAN+rVV10", "program": "dft", "energy_above_hull_meV_per_atom": 51, "magnetic_order": "none"}, "notes_on_the_results": {"notes": ["Every transition is moved up by 0.57 eV, which makes the least direct gap 4.81 eV, as in HSE06. The band gap in HSE06 is 4.63 eV, and without phonons nothing is absorbed between the two.", "The transition across r²SCAN+rVV10's least direct gap, at A, is allowed: its Kane energy 2|p|²/m is 1.17 eV, as a mean over polarisations (0.00 across c and 3.5 along c).", "The polarisations' onsets lie close together: their spread, from where one reaches 1 per μm to where all do, is 0.06 eV.", "Up to 12 eV, the mean ε₂, smoothed by 0.1 eV, has 6 peaks, of which the lowest in energy and the most prominent are 4.2 at 5.2 eV, 3.1 at 6.8 eV, 5.4 at 7.9 eV and 3.7 at 9.6 eV.", "Spin–orbit coupling, which is left out, narrows the least direct gap by 0.12 eV, and may move the onsets by as much."]}, "run_times": {"this_property": ["HSE06 single point with band energies (15 atoms, 18 k-points, bands at 2 k-points): 42 s on 16 vCPUs (Intel Xeon).", "r²SCAN+rVV10 single point with independent-particle optics (15 atoms, 36 k-points, 154 bands, k·p interpolation between the k-points): 52 s on 4 vCPUs (Intel Xeon).", "r²SCAN+rVV10 single point with independent-particle optics (15 atoms, 36 k-points, 1 k-point for the optics, 50 empty bands): 35 s on 4 vCPUs (Intel Xeon).", "Together these used 17 vCPU-minutes."]}}